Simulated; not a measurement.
{"formula": "Cs2LiNiCl6", "space_group": "P-3m1", "property": "Bader charges", "method": {"name": "r²SCAN+U+rVV10 (U = 2.4 eV on Ni), with Bader's analysis of the density", "program": "our DFT code", "known_error": "In our tests on over 100 crystals, our DFT code's and VASP's mean charges of an element differed by 0.01 e in the median, and by about 0.3 e at most, in perchlorates, where our DFT code's match a calculation with all the electrons."}, "notes": ["A Bader charge is not an oxidation state: in a salt it's usually smaller, and in an alloy it also counts how the atoms share the space.", "Our own script averages the atoms' charges, and gives any maximum of the density on a bond between two like atoms of a non-metal or metalloid to those atoms.", "Electrons between the atoms, as in an electride, count as an atom's unless the density has a maximum there.", "The remaining notes are on the crystal's structure and ground state.", "r²SCAN+U+rVV10 can choose the wrong magnetic order, or give one to a crystal that really has none."], "caution": "The crystal's structure or ground state is in some doubt; see the notes after the results.", "structure": {"cell": {"a": 7.034, "c": 5.975}, "sites": [["Cs", "2d", "1/3", "2/3", 0.2445], ["Li", "1a", 0, 0, 0], ["Ni", "1b", 0, 0, 0.5], ["Cl", "6i", 0.1565, 0.8435, 0.7291]], "relaxed_in": "r²SCAN+U+rVV10 (U = 2.4 eV on Ni)", "starting_structure": "a calculated one, made by putting other elements into a structure from the Materials Project or the Crystallography Open Database and relaxing it with the learned potential PET-OMat"}, "values": {"mean_charges_e": {"Cs": 0.87, "Li": 0.9, "Ni": 1.16, "Cl": -0.64}, "mean_basin_volumes_Å3": {"Cs": 35.2, "Li": 3.4, "Ni": 9.3, "Cl": 28.8}}, "ground_state": {"method": "r²SCAN+U+rVV10", "program": "our DFT code", "energy_above_hull_meV_per_atom": 43, "magnetic_order": "ferromagnetic", "kind_of_order_is_decided_in_this_method": false}, "notes_on_the_results": {"notes": ["The remaining notes are on the crystal's structure and ground state.", "The magnetic order is undecided, since the lowest states are too close to rank with confidence.", "The crystal comes out as a metal with its U, which suits insulators: a U favours moments, and an order of charges or orbitals that would open a gap can be missed."]}, "run_times": {"this_property": ["Our DFT code, r²SCAN+U+rVV10 single point with Bader charges (10 atoms, 480 k-points, spin-polarised): 46 s on 16 vCPUs (Intel Xeon)."]}}